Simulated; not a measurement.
{"formula": "SrMg3GeN4", "space_group": "Cm", "property": "electric field gradients and quadrupole couplings", "method": {"name": "r²SCAN", "program": "dft", "known_error": "In our tests on 74 crystals, 83 quadrupole couplings of various elements lay typically 10% from the measured ones, and within 25% four times in five, though small ones can be far off."}, "notes": ["The gradients are for atoms at rest. Vzz is the tensor's principal value of largest size. A coupling is the size of eQVzz/h, for the isotope's tabulated quadrupole moment Q (Stone, IAEA, INDC(NDS)-0833, 2021). A site's number counts its element's sites in the structure's order.", "The remaining notes are on the crystal's structure and ground state.", "The gap in r²SCAN is typically 20 to 30% too narrow, by our tests."], "caution": "Some of these results are doubtful; see the notes after them.", "values": {"sites": {"Sr": {"Vzz_1e21_V_per_m2": -6.17, "asymmetry": 0.92, "isotope": "87Sr", "quadrupole_coupling_size_MHz": 45.5, "highest_NQR_line_MHz": 7.03}, "Mg1": {"Vzz_1e21_V_per_m2": 3.22, "asymmetry": 0.03, "isotope": "25Mg", "quadrupole_coupling_size_MHz": 15.5, "highest_NQR_line_MHz": 4.65}, "Mg2": {"Vzz_1e21_V_per_m2": 3.63, "asymmetry": 0.72, "isotope": "25Mg", "quadrupole_coupling_size_MHz": 17.5, "highest_NQR_line_MHz": 4.85}, "Mg3": {"Vzz_1e21_V_per_m2": 1.12, "asymmetry": 0.58, "isotope": "25Mg", "quadrupole_coupling_size_MHz": 5.37, "highest_NQR_line_MHz": 1.52}, "Ge": {"Vzz_1e21_V_per_m2": -9.13, "asymmetry": 0.1, "isotope": "73Ge", "quadrupole_coupling_size_MHz": 43.3, "highest_NQR_line_MHz": 7.2}, "N1": {"Vzz_1e21_V_per_m2": 6.3, "asymmetry": 0.73, "Vzz_axis": "along b", "isotope": "14N", "quadrupole_coupling_size_MHz": 3.12, "highest_NQR_line_MHz": 2.9}, "N2": {"Vzz_1e21_V_per_m2": 4.59, "asymmetry": 0.57, "Vzz_axis": "towards a neighbouring Ge", "isotope": "14N", "quadrupole_coupling_size_MHz": 2.27, "highest_NQR_line_MHz": 2.02}, "N3": {"Vzz_1e21_V_per_m2": 1.07, "asymmetry": 0.92, "Vzz_axis": "along c", "isotope": "14N", "quadrupole_coupling_size_MHz": 0.528, "highest_NQR_line_MHz": 0.517}, "N4": {"Vzz_1e21_V_per_m2": 4.21, "asymmetry": 0.26, "Vzz_axis": "towards a neighbouring Ge", "isotope": "14N", "quadrupole_coupling_size_MHz": 2.08, "highest_NQR_line_MHz": 1.7}}}, "structure": {"cell": {"a": 11.793, "b": 3.35, "c": 8.39, "beta": 134.57}, "sites": [["Sr", "2a", 0, 0, 0], ["Mg", "2a", 0.1713, 0, 0.8243], ["Mg", "2a", 0.364, 0, 0.5533], ["Mg", "2a", 0.8119, 0, 0.1887], ["Ge", "2a", 0.6254, 0, 0.433], ["N", "2a", 0.2045, 0, 0.6109], ["N", "2a", 0.4122, 0, 0.1815], ["N", "2a", 0.5885, 0, 0.8568], ["N", "2a", 0.7415, 0, 0.3562]], "relaxed_in": "r²SCAN", "starting_structure": "a calculated one from the Materials Project"}, "ground_state": {"method": "r²SCAN", "program": "dft", "energy_above_hull_meV_per_atom": 66, "magnetic_order": "none"}, "notes_on_the_results": {"notes": ["By Löwdin's projections, N1's p orbital along the axis of Vzz holds 1.28 electrons, and the two across it 1.62 each on average; N2's p orbital along the axis of Vzz holds 1.41 electrons, and the two across it 1.64 each on average; N4's p orbital along the axis of Vzz holds 1.44 electrons, and the two across it 1.65 each on average. These counts move charge from anions to cations, so they compare only between sites with like neighbours, and to about 0.03 electron. In our tests such counts followed large changes of a gradient, but not always those of about 10%.", "Where the asymmetry is near 1, Vzz's sign and axis say little.", "The remaining notes are on the crystal's structure and ground state.", "The crystal lies 66 meV per atom above another structure of this formula, one built by analogy with a form of SrMg₃SiN₄, in space group I4_1/a."]}, "run_times": {"this_property": ["r²SCAN single point with electric field gradients (9 atoms, 375 k-points): 19 s on 4 vCPUs (AMD EPYC).", "r²SCAN single point (9 atoms, 375 k-points): 19 s on 4 vCPUs (AMD EPYC).", "Together these used 2.5 vCPU-minutes."]}}